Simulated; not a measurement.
{"material": "amorphous SiO₂/largely crystalline HfO₂ with an oxide layer of 50% P and 50% V, at 10.9×10¹⁴ cations/cm²", "family": "thinner and thicker dipole layers between amorphous silica and largely crystalline hafnia", "design": {"dopant": "P", "codopant": "V", "share": 50, "cations": 12}, "added_cations_1e14_per_cm2": {"P": 5.44, "V": 5.44}, "method": "Learned potentials made this structure. NEP89 quenched the two films, and PET-MAD relaxed them, and then, with every mass set to 25 u, melted the middle of the stack at 5000 K, held it at 3200 K for 4.5 ps, cooled it to 1400 K in 9 ps and then to 100 K, and relaxed it. r²SCAN at 500 eV (PAW, Γ point, dipole correction) then relaxed it for up to 12 steps, towards 0.12 eV/Å. Atoms tagged 0 stayed where the potentials put them, and those tagged 2 moved as one body. The undoped stacks' and crystalline oxides' values were calculated beforehand in the DFT code, with the same PAW files. A threshold shift is the vacuum step of a blank, which is the same stack with a layer of HfO₂, less this stack's. In trials with P alone, at eight cations a cell, no chain of bonds joined the silica to the hafnia in 3 of 16 cells. The shift of such a cell is that of two separate faces with the oxide between them, and not of a bonded gate stack. The blank's layer has as many cations as this one. What HSE06 adds to the blank is taken from a blank with eight. No cell was tested for whether bonds still join the silica to the hafnia.", "check_against_measurements": "At this dose the method failed its check. With La, Al and Y, mean shifts from the blank were 0.37 V off, where predicting no shift gives 0.29, though the three came out in the measured order. From the stack with no layer, which wasn't the check's zero, they were 0.20 V off. The measured values were interpolated or scaled from other doses, and the other elements and quantities are unchecked at this one. No measured shift was compared for P. No measured shift was compared for V.", "limits": "There is no silicon channel, gate metal or fixed charge, and the layer was put at the interface by hand. The potentials have no explicit long-range electrostatics. PET-MAD's energies favour large dipoles more than r²SCAN's do, so it probably exaggerates differences between layers. The slab's free faces can set its gap. The melt's height is fixed by an assumed volume for each oxide, which the added thickness mostly repeats.", "note": "This is one small glass. Its step scatters from glass to glass by 0.6 to 1.2 V, depending on the layer, so only the mean of many is a prediction. A state's shares are as the DFT code divides it among the atoms, and another division would give other shares.", "zero_of_the_shifts": "The blank only adds HfO₂ to HfO₂, which should shift nothing, yet its vacuum step lies 0.41 ± 0.05 V from that of the stack with no layer, for an unknown cause. So the zero of these shifts is unsure by about that much, and those from the blank were mostly more negative than the measured ones.", "r2SCAN": {"vacuum_step_hafnia_less_silica_eV": -1.327, "slab_gap_eV": 2.299, "highest_filled_state_shares": {"O": 0.95, "Si": 0.0, "Hf": 0.05, "V": 0.0, "P": 0.0}, "lowest_empty_state_shares": {"O": 0.27, "Si": 0.0, "Hf": 0.02, "V": 0.71, "P": 0.0}, "threshold_shift_V": 0.181, "largest_force_left_eV_per_angstrom": 0.08, "dopants": {"P": {"effective_coordination_number": 3.83, "oxygen_bond_angstrom": 1.536, "share_of_its_oxygens_on_Si": 0.05, "share_of_its_oxygens_on_Hf": 0.25}, "V": {"effective_coordination_number": 3.82, "oxygen_bond_angstrom": 1.717, "share_of_its_oxygens_on_Si": 0.22, "share_of_its_oxygens_on_Hf": 0.3}}, "Si_O_Si_bridges": 45, "oxygens_on_one_Si": 6, "O_O_bonds": 0}, "structure_from_the_learned_potentials": {"cell_angstrom": [10.5, 10.5, 32.0], "elements": "O Si Si O O Si Si O O Si O O Si O O O O O Si O O O O O O O O O Si O O Si O O O Si Si O O O Si O O O Si O O Si O O Si Si Si O Si O O O O Si O O Si Si Si O Si Si O O O O O O Hf O Hf Hf O O O O Hf Hf O Hf O O O O O O Hf Hf O O Hf Hf O O Hf O O Hf Hf O O O O Hf Hf O O Hf O O Hf O O O O O Hf O O Hf O Hf O Hf O O O O Hf O O O Hf O O O O Hf O O O V O V O V O O O O P O O V O O O O O P P O O O O P P O O O O V V O P O O O O O", "tags": "011101000001011010001111010101010000000011110111101000111001010111011001112211222121221112221211221122122221111211211122121212111222221211221121111111111111111111111111111111111111111111", "positions_angstrom": [[0.079, 10.281, 7.695], [7.338, 2.822, 11.716], [6.974, 7.894, 11.906], [1.171, 3.511, 9.824], [1.404, 2.57, 7.491], [6.409, 3.564, 9.031], [5.028, 10.358, 7.059], [2.867, 2.865, 5.381], [10.083, 4.404, 7.714], [9.795, 4.608, 6.103], [2.537, 8.238, 8.463], [7.536, 3.285, 10.169], [1.362, 2.436, 5.87], [9.874, 10.168, 11.954], [4.417, 0.173, 10.834], [9.0, 10.304, 5.536], [8.604, 7.864, 11.719], [5.268, 10.115, 8.638], [1.043, 3.939, 8.291], [8.203, 4.44, 5.752], [8.723, 9.334, 9.578], [6.3, 6.521, 11.298], [0.738, 2.053, 11.922], [0.507, 8.63, 10.275], [4.459, 1.349, 6.756], [4.642, 9.46, 14.915], [0.972, 0.906, 5.479], [4.904, 7.881, 9.725], [0.024, 10.211, 6.057], [1.9, 4.542, 12.032], [4.045, 9.175, 6.526], [4.678, 1.798, 10.877], [6.815, 3.069, 7.535], [0.403, 8.743, 5.536], [2.076, 5.134, 7.896], [9.358, 0.05, 8.747], [3.682, 5.298, 8.118], [0.218, 3.483, 5.342], [10.279, 6.094, 5.653], [7.656, 1.917, 5.416], [5.382, 6.316, 9.967], [1.914, 7.542, 15.226], [8.608, 1.898, 12.073], [3.255, 2.448, 11.257], [0.621, 7.326, 6.276], [3.946, 5.531, 9.727], [5.9, 2.094, 11.924], [5.242, 9.452, 10.094], [6.498, 9.228, 11.095], [2.228, 7.192, 6.066], [5.048, 8.008, 14.267], [4.264, 2.882, 6.227], [7.805, 0.562, 6.281], [8.265, 0.832, 7.826], [9.932, 1.216, 11.457], [5.178, 2.58, 9.523], [6.249, 5.222, 9.052], [6.435, 10.212, 6.277], [4.238, 3.925, 7.484], [0.929, 5.785, 11.629], [4.31, 6.599, 7.364], [1.191, 6.288, 10.101], [3.308, 7.849, 7.074], [1.795, 3.104, 11.267], [1.151, 7.637, 9.164], [9.901, 1.137, 9.832], [7.058, 3.302, 5.964], [9.55, 8.942, 10.95], [1.108, 7.054, 12.628], [5.545, 3.432, 5.347], [0.199, 7.421, 7.861], [5.557, 6.775, 17.851], [9.811, 7.218, 23.013], [4.467, 5.309, 20.909], [4.211, 3.799, 25.132], [0.329, 3.802, 26.606], [5.748, 8.908, 22.525], [4.944, 7.904, 19.416], [5.626, 5.554, 24.649], [3.097, 5.549, 24.844], [2.771, 0.298, 26.654], [8.84, 9.039, 21.515], [6.874, 2.048, 26.232], [0.626, 5.422, 22.6], [8.348, 5.549, 24.844], [6.875, 9.047, 26.232], [3.68, 1.421, 14.127], [4.507, 9.315, 20.859], [1.664, 7.203, 22.012], [8.02, 7.297, 26.656], [5.58, 3.802, 26.604], [5.624, 2.052, 24.646], [3.33, 3.737, 21.377], [1.626, 9.046, 26.234], [5.421, 9.509, 18.172], [9.758, 3.827, 22.987], [1.625, 5.548, 26.234], [4.212, 7.299, 25.133], [7.04, 7.395, 23.052], [7.393, 2.353, 21.498], [1.625, 2.048, 26.232], [0.33, 0.302, 26.605], [4.558, 2.019, 21.025], [9.463, 3.799, 25.132], [9.462, 7.3, 25.132], [0.329, 7.303, 26.608], [0.375, 2.053, 24.648], [2.088, 2.096, 21.011], [6.936, 0.112, 22.482], [8.304, 7.071, 21.483], [5.572, 5.788, 22.488], [3.098, 9.048, 24.844], [8.611, 7.322, 19.354], [8.68, 3.871, 21.032], [8.021, 0.298, 26.655], [1.72, 10.499, 22.458], [8.54, 0.571, 21.143], [4.712, 3.788, 22.979], [2.77, 7.296, 26.656], [3.097, 2.05, 24.843], [7.336, 5.146, 21.774], [8.347, 9.049, 24.844], [3.25, 0.39, 21.214], [2.771, 3.798, 26.658], [1.899, 3.803, 22.88], [9.461, 0.3, 25.131], [4.431, 0.278, 23.002], [5.813, 1.834, 22.581], [6.26, 7.48, 20.809], [4.21, 0.3, 25.131], [5.579, 0.303, 26.605], [0.376, 5.553, 24.65], [8.348, 2.05, 24.842], [5.579, 7.302, 26.607], [0.242, 9.02, 22.307], [0.376, 9.052, 24.648], [3.031, 7.303, 19.479], [0.031, 0.013, 20.306], [6.876, 5.548, 26.234], [5.626, 9.052, 24.649], [4.416, 7.377, 23.036], [9.88, 2.256, 21.05], [8.021, 3.798, 26.656], [0.7, 2.001, 22.515], [2.35, 10.171, 19.476], [7.087, 10.316, 19.804], [8.819, 1.424, 18.933], [2.123, 7.983, 13.734], [5.038, 6.824, 15.402], [8.967, 4.766, 13.317], [0.384, 8.077, 20.286], [10.049, 7.662, 18.582], [2.106, 9.781, 13.748], [0.724, 2.278, 15.972], [9.372, 7.777, 16.877], [9.934, 5.168, 11.883], [6.684, 10.33, 18.347], [2.709, 2.852, 17.568], [0.053, 4.657, 16.7], [7.969, 2.455, 18.045], [1.784, 5.064, 20.695], [9.782, 5.59, 21.049], [0.86, 1.243, 18.226], [8.68, 6.09, 14.095], [7.025, 7.848, 16.124], [10.137, 3.478, 15.964], [6.169, 6.514, 16.467], [7.921, 3.801, 19.06], [0.606, 6.366, 18.651], [3.8, 7.634, 13.274], [0.364, 9.342, 18.104], [8.311, 8.731, 16.292], [1.803, 1.834, 17.065], [8.652, 9.537, 15.136], [6.418, 8.035, 13.418], [9.834, 3.611, 14.442], [8.848, 2.748, 16.534], [1.646, 6.739, 20.219], [3.251, 0.095, 14.829], [2.432, 0.566, 16.396], [0.903, 10.396, 19.064], [7.875, 9.666, 17.556], [6.87, 5.252, 16.292], [7.44, 4.096, 12.739], [9.751, 0.408, 22.933], [6.512, 1.287, 17.817]]}, "structure_after_r2SCAN": {"cell_angstrom": [10.5, 10.5, 32.0], "elements": "O Si Si O O Si Si O O Si O O Si O O O O O Si O O O O O O O O O Si O O Si O O O Si Si O O O Si O O O Si O O Si O O Si Si Si O Si O O O O Si O O Si Si Si O Si Si O O O O O O Hf O Hf Hf O O O O Hf Hf O Hf O O O O O O Hf Hf O O Hf Hf O O Hf O O Hf Hf O O O O Hf Hf O O Hf O O Hf O O O O O Hf O O Hf O Hf O Hf O O O O Hf O O O Hf O O O O Hf O O O V O V O V O O O O P O O V O O O O O P P O O O O P P O O O O V V O P O O O O O", "tags": "011101000001011010001111010101010000000011110111101000111001010111011001112211222121221112221211221122122221111211211122121212111222221211221121111111111111111111111111111111111111111111", "positions_angstrom": [[0.079, 10.281, 7.695], [7.405, 2.874, 11.725], [7.067, 7.844, 11.868], [1.18, 3.502, 9.821], [1.404, 2.57, 7.491], [6.443, 3.578, 9.03], [5.028, 10.358, 7.059], [2.867, 2.865, 5.381], [10.083, 4.404, 7.714], [9.795, 4.608, 6.103], [2.537, 8.238, 8.463], [7.577, 3.342, 10.176], [1.362, 2.436, 5.87], [9.878, 10.161, 11.938], [4.53, 0.174, 10.869], [9.0, 10.304, 5.536], [8.687, 7.803, 11.661], [5.268, 10.115, 8.638], [1.043, 3.939, 8.291], [8.203, 4.44, 5.752], [8.756, 9.313, 9.565], [6.343, 6.499, 11.268], [0.796, 2.008, 11.898], [0.552, 8.627, 10.277], [4.459, 1.349, 6.756], [4.9, 9.287, 14.984], [0.972, 0.906, 5.479], [4.924, 7.88, 9.73], [0.024, 10.211, 6.057], [1.982, 4.497, 12.008], [4.045, 9.175, 6.526], [4.75, 1.803, 10.887], [6.815, 3.069, 7.535], [0.403, 8.743, 5.536], [2.076, 5.134, 7.896], [9.358, 0.05, 8.747], [3.682, 5.298, 8.118], [0.218, 3.483, 5.342], [10.279, 6.094, 5.653], [7.656, 1.917, 5.416], [5.407, 6.314, 9.947], [2.06, 7.354, 15.292], [8.662, 1.931, 12.072], [3.299, 2.413, 11.217], [0.621, 7.326, 6.276], [3.971, 5.524, 9.726], [5.961, 2.162, 11.93], [5.302, 9.445, 10.094], [6.565, 9.183, 11.083], [2.228, 7.192, 6.066], [5.329, 7.836, 14.354], [4.264, 2.882, 6.227], [7.805, 0.562, 6.281], [8.265, 0.832, 7.826], [9.96, 1.207, 11.45], [5.234, 2.576, 9.524], [6.265, 5.232, 9.015], [6.435, 10.212, 6.277], [4.238, 3.925, 7.484], [1.037, 5.758, 11.616], [4.31, 6.599, 7.364], [1.238, 6.281, 10.09], [3.308, 7.849, 7.074], [1.841, 3.066, 11.239], [1.164, 7.63, 9.156], [9.894, 1.139, 9.828], [7.058, 3.302, 5.964], [9.596, 8.931, 10.932], [1.313, 6.984, 12.642], [5.545, 3.432, 5.347], [0.199, 7.421, 7.861], [6.112, 6.786, 17.946], [10.479, 7.4, 22.991], [5.123, 5.578, 20.87], [4.898, 4.012, 25.101], [1.016, 4.015, 26.575], [6.4, 9.119, 22.494], [5.56, 7.993, 19.463], [6.314, 5.767, 24.618], [3.784, 5.762, 24.813], [3.458, 0.511, 26.623], [9.538, 9.246, 21.542], [7.562, 2.261, 26.201], [1.295, 5.639, 22.562], [9.035, 5.763, 24.813], [7.563, 9.261, 26.201], [4.069, 1.168, 13.859], [5.146, 9.504, 20.811], [2.298, 7.411, 21.959], [8.707, 7.511, 26.625], [6.267, 4.015, 26.573], [6.311, 2.265, 24.616], [4.012, 3.969, 21.345], [2.313, 9.26, 26.202], [6.102, 9.558, 18.19], [10.438, 4.035, 22.943], [2.312, 5.761, 26.203], [4.899, 7.512, 25.102], [7.714, 7.62, 23.035], [8.082, 2.559, 21.51], [2.312, 2.261, 26.201], [1.017, 0.515, 26.574], [5.238, 2.234, 20.972], [10.15, 4.012, 25.101], [10.149, 7.514, 25.101], [1.016, 7.517, 26.577], [1.062, 2.266, 24.617], [2.763, 2.332, 20.993], [7.581, 0.312, 22.398], [8.978, 7.288, 21.46], [6.261, 6.006, 22.468], [3.785, 9.261, 24.813], [9.238, 7.576, 19.326], [9.341, 4.081, 20.988], [8.708, 0.511, 26.624], [2.382, 10.689, 22.358], [9.215, 0.77, 21.112], [5.399, 4.004, 22.931], [3.457, 7.509, 26.626], [3.784, 2.264, 24.812], [8.023, 5.364, 21.761], [9.034, 9.263, 24.813], [3.912, 0.606, 21.14], [3.458, 4.011, 26.626], [2.594, 4.042, 22.85], [10.148, 0.513, 25.1], [5.085, 0.498, 22.954], [6.471, 2.043, 22.542], [6.929, 7.675, 20.822], [4.898, 0.513, 25.1], [6.266, 0.516, 26.574], [1.064, 5.767, 24.618], [9.035, 2.263, 24.811], [6.266, 7.515, 26.576], [0.932, 9.196, 22.29], [1.063, 9.265, 24.617], [3.605, 7.526, 19.409], [0.634, 0.234, 20.189], [7.563, 5.761, 26.202], [6.313, 9.265, 24.618], [5.085, 7.586, 23.008], [10.56, 2.484, 20.997], [8.708, 4.011, 26.625], [1.361, 2.233, 22.475], [2.978, 10.466, 19.375], [7.883, 10.368, 19.715], [9.38, 1.685, 18.92], [2.368, 7.774, 13.812], [5.558, 6.724, 15.522], [9.101, 4.786, 13.314], [1.017, 8.287, 20.232], [10.664, 7.879, 18.516], [2.425, 9.566, 13.746], [1.14, 2.408, 15.813], [9.936, 7.964, 16.836], [10.028, 5.179, 11.867], [7.334, 10.438, 18.308], [3.271, 2.966, 17.201], [0.507, 4.805, 16.522], [8.451, 2.669, 18.066], [2.444, 5.267, 20.639], [10.455, 5.798, 20.992], [1.414, 1.461, 18.101], [8.843, 6.117, 14.086], [7.528, 7.879, 16.231], [10.543, 3.6, 15.861], [6.726, 6.518, 16.57], [8.421, 4.017, 19.073], [1.216, 6.568, 18.567], [4.05, 7.342, 13.46], [1.013, 9.53, 18.028], [8.808, 8.791, 16.188], [2.276, 1.971, 16.847], [9.079, 9.403, 14.901], [6.628, 7.954, 13.415], [10.108, 3.685, 14.363], [9.31, 2.884, 16.53], [2.236, 6.924, 20.133], [3.579, -0.038, 14.729], [2.791, 0.634, 16.212], [1.52, 10.624, 18.967], [8.444, 9.92, 17.307], [7.469, 5.273, 16.422], [7.55, 4.133, 12.766], [10.436, 0.644, 22.89], [7.051, 1.418, 17.898]]}, "run_times": ["melt and quench of 2 cells with the learned potential PET-MAD, 64 runs (186 atoms): 2,482 to 6,458 s each on 4 vCPUs (AMD EPYC, Intel Xeon).", "r²SCAN relaxation, 127 runs (186 atoms): 178 to 1,046 s each on 16 vCPUs (AMD EPYC, Intel Xeon).", "HSE06 single point, 4 runs (186 atoms): 775 to 1,343 s each on 16 vCPUs (AMD EPYC, Intel Xeon)."]}